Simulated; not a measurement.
{"material": "amorphous Zn₀.₆Y₀.₄O₀.₇₃N₀.₃₁ on InGaSb₂", "family": "amorphous insulators on silicon, germanium and other cubic channels", "design": {"channel": "InGaSb2", "host": "Zn", "guest": "Y", "share": 0.4, "nitrogen": 0.3}, "what": "one cell of amorphous Zn₀.₆Y₀.₄O₀.₇₃N₀.₃₁", "formula": "Y24Zn36N18O45", "method": "Quenched from the melt with the learned potential PET-MAD, which also gave the vibrations, and relaxed with its cell in r²SCAN (our DFT code). The gap with vibrations is from one snapshot, so its difference from the gap at rest is noisy. A gap is at Γ. It passes over one filled level for every 20 anions, and up to as many empty ones that are spread over fewer than ten atoms. The optical permittivity is from r²SCAN in VASP.", "check_against_measurements": {"summary": "This method failed its check, against internal photoemission from one group on 12 channels and photoemission from seven groups on silicon. Between channels, a change in the insulator's conduction edge over the channel's valence edge was 0.68 eV off (root mean square), where 0.5 was allowed and predicting no change gives 0.70. A change of insulator was 0.69 eV off for electrons, against 0.64, and 0.87 for holes, against 0.92. Without silica, both were about twice as far off as predicting no change. Against internal photoemission, the conduction edges of insulators other than silica lay 0.5 eV too low on silicon, on average, and 0.5 eV too high on germanium. Barriers for holes were 0.7 eV too high on average, and Al₂O₃'s and HfO₂'s on silicon 0.9 to 2.3 eV too high. Nine of the alloy channels weren't compared, SiGe among them. The channel's gap, which the barrier for electrons subtracts, is unchecked, as are the density, the permittivity and the bonds.", "properties": {}}, "caveats": ["By our own rule, a cell is partly crystallised if its cations' strongest Bragg peak is over half a perfect crystal's. Glassy ones have 0.15 to 0.4 of it, and some lie between.", "The hybrid's gaps of these glasses can miss those of real films by about 2 eV either way. Silica's is 9.9 eV against a measured 8.9 (Afanas'ev and Stesmans, 2000)."], "quench_ps": 14.7, "partly_crystallised": false, "density_g_cm3": 5.293, "optical_permittivity_zz": 4.692, "gap_ev": {"r2scan": 1.943, "hse06": 2.808, "dielectric_dependent_pbe0": 3.239, "dielectric_dependent_pbe0_with_vibrations": 3.08}, "cations": {"Y": {"anions_around": 5.958, "median_bond_angstrom": 2.323}, "Zn": {"anions_around": 3.361, "median_bond_angstrom": 1.969}}, "largest_force_left_ev_angstrom": 0.03, "structure_from_learned_potential": {"lattice_angstrom": [[11.998, 0.0, 0.0], [0.0, 11.998, 0.0], [0.0, 0.0, 11.998]], "sites_fractional": [["Zn", 0.9765, 0.161, 0.0492], ["O", 0.4939, 0.3808, 0.3555], ["N", 0.2797, 0.2842, 0.0205], ["O", 0.35, 0.1709, 0.227], ["N", 0.215, 0.9457, 0.3322], ["O", 0.0922, 0.6605, 0.3572], ["O", 0.5667, 0.0752, 0.9567], ["Zn", 0.8427, 0.0301, 0.867], ["N", 0.5641, 0.1614, 0.63], ["Zn", 0.1417, 0.7025, 0.6646], ["O", 0.6362, 0.3877, 0.8866], ["N", 0.3483, 0.0847, 0.5082], ["N", 0.1497, 0.7747, 0.8352], ["N", 0.658, 0.4434, 0.5948], ["Y", 0.9851, 0.5698, 0.8407], ["O", 0.3838, 0.7636, 0.9519], ["Zn", 0.7085, 0.1786, 0.3996], ["Y", 0.7395, 0.7669, 0.9183], ["Zn", 0.0971, 0.062, 0.3801], ["Zn", 0.6026, 0.3072, 0.6278], ["O", 0.5945, 0.6355, 0.9251], ["Zn", 0.5131, 0.4876, 0.9253], ["Zn", 0.4948, 0.2451, 0.2739], ["Y", 0.494, 0.6866, 0.0896], ["Zn", 0.6907, 0.7719, 0.2421], ["Zn", 0.3301, 0.351, 0.8854], ["Y", 0.4129, 0.1463, 0.0557], ["Zn", 0.4121, 0.4197, 0.4903], ["O", 0.7882, 0.6202, 0.7966], ["Y", 0.0163, 0.0529, 0.6831], ["Y", 0.9239, 0.2915, 0.8244], ["Y", 0.2754, 0.6192, 0.8632], ["Zn", 0.7399, 0.5084, 0.9269], ["O", 0.2836, 0.3439, 0.5339], ["Zn", 0.7427, 0.4483, 0.4592], ["Zn", 0.7701, 0.5035, 0.6897], ["Y", 0.1677, 0.6185, 0.1926], ["N", 0.5875, 0.6524, 0.2721], ["O", 0.158, 0.5509, 0.7325], ["O", 0.1895, 0.0409, 0.7364], ["Zn", 0.1814, 0.4165, 0.396], ["N", 0.8249, 0.1586, 0.4949], ["Y", 0.8179, 0.7536, 0.6032], ["N", 0.0739, 0.8011, 0.1276], ["Zn", 0.1243, 0.7973, 0.9856], ["O", 0.3414, 0.6762, 0.1962], ["Y", 0.4191, 0.5384, 0.2888], ["N", 0.4618, 0.4962, 0.0897], ["O", 0.0007, 0.1165, 0.8791], ["N", 0.2288, 0.8075, 0.5713], ["Zn", 0.1309, 0.9446, 0.1866], ["Y", 0.281, 0.8837, 0.7546], ["O", 0.1552, 0.5591, 0.9932], ["Y", 0.895, 0.8917, 0.1582], ["Y", 0.5697, 0.881, 0.6103], ["O", 0.2851, 0.2539, 0.7675], ["O", 0.8348, 0.2324, 0.0299], ["O", 0.9879, 0.5454, 0.1775], ["Zn", 0.2486, 0.1954, 0.4619], ["Zn", 0.5608, 0.5665, 0.5758], ["O", 0.4466, 0.9716, 0.1433], ["Zn", 0.331, 0.4092, 0.1118], ["Y", 0.3817, 0.1313, 0.6815], ["Zn", 0.6929, 0.5325, 0.2564], ["O", 0.8953, 0.4487, 0.9437], ["O", 0.3151, 0.0296, 0.9406], ["O", 0.8436, 0.7226, 0.2026], ["Zn", 0.9977, 0.8155, 0.8097], ["Y", 0.8803, 0.4012, 0.1325], ["Y", 0.0943, 0.8263, 0.4288], ["Zn", 0.4997, 0.1334, 0.4798], ["O", 0.0702, 0.4375, 0.5104], ["O", 0.9812, 0.9751, 0.2894], ["O", 0.8949, 0.9137, 0.7542], ["Zn", 0.1277, 0.4002, 0.0017], ["Zn", 0.5946, 0.9621, 0.3534], ["O", 0.9078, 0.7908, 0.4479], ["O", 0.3869, 0.4818, 0.828], ["Y", 0.9678, 0.2799, 0.4841], ["O", 0.9245, 0.4419, 0.7103], ["Zn", 0.5393, 0.7134, 0.4159], ["N", 0.7819, 0.1585, 0.7882], ["O", 0.1124, 0.0887, 0.1013], ["Zn", 0.5087, 0.7241, 0.8227], ["Zn", 0.3153, 0.9291, 0.4727], ["O", 0.6302, 0.8114, 0.065], ["O", 0.0241, 0.9879, 0.5151], ["Zn", 0.5854, 0.3962, 0.1052], ["O", 0.3861, 0.7192, 0.7255], ["Zn", 0.9532, 0.6699, 0.0884], ["O", 0.6273, 0.843, 0.7927], ["N", 0.1128, 0.224, 0.3807], ["Y", 0.916, 0.62, 0.3446], ["N", 0.8117, 0.4411, 0.3201], ["O", 0.8007, 0.9518, 0.0052], ["Zn", 0.3429, 0.0121, 0.266], ["Zn", 0.7379, 0.1303, 0.6359], ["O", 0.7336, 0.9239, 0.5624], ["N", 0.4277, 0.5871, 0.4832], ["O", 0.7178, 0.4871, 0.0956], ["N", 0.7296, 0.9286, 0.2688], ["O", 0.4442, 0.9655, 0.7283], ["O", 0.9812, 0.6872, 0.6769], ["O", 0.4889, 0.8718, 0.4401], ["Y", 0.6373, 0.9819, 0.1086], ["Y", 0.1613, 0.3706, 0.6787], ["Zn", 0.3664, 0.9024, 0.0202], ["Y", 0.8521, 0.9719, 0.4282], ["O", 0.0398, 0.3121, 0.105], ["Y", 0.681, 0.2216, 0.936], ["O", 0.839, 0.5842, 0.5212], ["N", 0.5778, 0.1243, 0.341], ["Zn", 0.3389, 0.6906, 0.5602], ["O", 0.9207, 0.7218, 0.9419], ["O", 0.5658, 0.24, 0.1071], ["Zn", 0.9803, 0.5427, 0.5882], ["Zn", 0.558, 0.9787, 0.8396], ["Y", 0.1777, 0.2455, 0.2026], ["O", 0.0277, 0.2346, 0.6509], ["N", 0.2452, 0.4416, 0.2516], ["Y", 0.1791, 0.1495, 0.8967], ["O", 0.6292, 0.7135, 0.5715], ["O", 0.098, 0.338, 0.8549]]}, "structure_after_r2scan": {"lattice_angstrom": [[12.128, -0.174, 0.417], [-0.174, 11.904, -0.166], [0.417, -0.166, 11.883]], "sites_fractional": [["Zn", 0.9674, 0.1601, 0.0535], ["O", 0.4845, 0.3861, 0.3479], ["N", 0.2794, 0.2785, 0.0233], ["O", 0.3411, 0.1807, 0.2352], ["N", 0.199, 0.9461, 0.3253], ["O", 0.0742, 0.6423, 0.3762], ["O", 0.5669, 0.0752, 0.9698], ["Zn", 0.8419, 0.0213, 0.8641], ["N", 0.5629, 0.157, 0.613], ["Zn", 0.1524, 0.7179, 0.6793], ["O", 0.6225, 0.3849, 0.8802], ["N", 0.3559, 0.0763, 0.4749], ["N", 0.1551, 0.7818, 0.8407], ["N", 0.6553, 0.443, 0.5837], ["Y", 0.9671, 0.5579, 0.8032], ["O", 0.3756, 0.7744, 0.9591], ["Zn", 0.7177, 0.1779, 0.3843], ["Y", 0.7365, 0.7715, 0.9231], ["Zn", 0.0918, 0.0668, 0.3825], ["Zn", 0.6039, 0.3033, 0.6158], ["O", 0.59, 0.644, 0.9228], ["Zn", 0.5084, 0.4963, 0.9171], ["Zn", 0.4971, 0.2449, 0.2723], ["Y", 0.4826, 0.6947, 0.0951], ["Zn", 0.6803, 0.7764, 0.2328], ["Zn", 0.3407, 0.3486, 0.8893], ["Y", 0.4094, 0.143, 0.0623], ["Zn", 0.4145, 0.4157, 0.4976], ["O", 0.789, 0.6105, 0.7745], ["Y", 0.0437, 0.0313, 0.69], ["Y", 0.9256, 0.275, 0.8246], ["Y", 0.2762, 0.6194, 0.864], ["Zn", 0.7359, 0.5033, 0.9049], ["O", 0.3162, 0.3082, 0.5622], ["Zn", 0.7231, 0.44, 0.4367], ["Zn", 0.788, 0.4912, 0.6523], ["Y", 0.1627, 0.6144, 0.1977], ["N", 0.5727, 0.6565, 0.2676], ["O", 0.1582, 0.5511, 0.7444], ["O", 0.2129, 0.0324, 0.744], ["Zn", 0.1693, 0.4038, 0.3906], ["N", 0.8233, 0.1696, 0.4876], ["Y", 0.8217, 0.7516, 0.6089], ["N", 0.0647, 0.7981, 0.1358], ["Zn", 0.1275, 0.8002, 0.9937], ["O", 0.3309, 0.684, 0.2105], ["Y", 0.4066, 0.5418, 0.2958], ["N", 0.4531, 0.5062, 0.0869], ["O", 0.9981, 0.1055, 0.875], ["N", 0.231, 0.7994, 0.5576], ["Zn", 0.1212, 0.952, 0.1869], ["Y", 0.3121, 0.8983, 0.808], ["O", 0.1931, 0.5471, 0.0141], ["Y", 0.8882, 0.8978, 0.1595], ["Y", 0.5683, 0.8745, 0.6243], ["O", 0.289, 0.2455, 0.7791], ["O", 0.8318, 0.2294, 0.0252], ["O", 0.9849, 0.55, 0.167], ["Zn", 0.257, 0.1969, 0.4489], ["Zn", 0.5595, 0.5662, 0.5862], ["O", 0.4423, 0.9761, 0.1622], ["Zn", 0.3203, 0.4184, 0.1065], ["Y", 0.3764, 0.1343, 0.6622], ["Zn", 0.681, 0.5437, 0.2378], ["O", 0.8883, 0.4401, 0.9245], ["O", 0.3033, 0.0161, 0.9629], ["O", 0.8311, 0.7213, 0.1889], ["Zn", 0.0003, 0.8096, 0.8245], ["Y", 0.8732, 0.4071, 0.1192], ["Y", 0.0947, 0.8241, 0.4336], ["Zn", 0.5104, 0.1326, 0.4627], ["O", 0.0966, 0.4359, 0.5313], ["O", 0.9716, 0.9982, 0.2815], ["O", 0.9055, 0.9001, 0.7538], ["Zn", 0.1255, 0.3997, 0.0017], ["Zn", 0.5963, 0.9581, 0.3644], ["O", 0.902, 0.7937, 0.4415], ["O", 0.3863, 0.4825, 0.8196], ["Y", 0.9681, 0.2851, 0.5247], ["O", 0.9151, 0.4032, 0.6888], ["Zn", 0.5478, 0.7071, 0.4235], ["N", 0.751, 0.1296, 0.7927], ["O", 0.1016, 0.091, 0.0918], ["Zn", 0.5136, 0.7421, 0.8333], ["Zn", 0.3218, 0.9179, 0.4887], ["O", 0.6241, 0.817, 0.074], ["O", 0.0206, 0.9843, 0.5172], ["Zn", 0.5734, 0.4118, 0.0988], ["O", 0.4041, 0.7425, 0.726], ["Zn", 0.9529, 0.673, 0.0779], ["O", 0.6379, 0.8527, 0.8002], ["N", 0.1151, 0.2312, 0.3922], ["Y", 0.8971, 0.6266, 0.3329], ["N", 0.7933, 0.4557, 0.2976], ["O", 0.8017, 0.9464, 0.0078], ["Zn", 0.3398, 0.0262, 0.2995], ["Zn", 0.7319, 0.1168, 0.6279], ["O", 0.7335, 0.9321, 0.5751], ["N", 0.431, 0.5813, 0.4955], ["O", 0.7147, 0.4896, 0.0758], ["N", 0.7316, 0.9295, 0.2753], ["O", 0.4617, 0.9882, 0.7393], ["O", 0.9954, 0.6883, 0.6575], ["O", 0.4941, 0.8666, 0.4559], ["Y", 0.6312, 0.993, 0.1209], ["Y", 0.1793, 0.367, 0.6885], ["Zn", 0.3488, 0.8989, 0.0628], ["Y", 0.8523, 0.9752, 0.4315], ["O", 0.032, 0.3128, 0.109], ["Y", 0.6737, 0.2297, 0.9474], ["O", 0.858, 0.5767, 0.516], ["N", 0.5915, 0.1223, 0.315], ["Zn", 0.3421, 0.6915, 0.5648], ["O", 0.9143, 0.7059, 0.9292], ["O", 0.556, 0.2534, 0.1063], ["Zn", 0.0212, 0.5753, 0.5298], ["Zn", 0.6092, 0.0236, 0.8162], ["Y", 0.1698, 0.2448, 0.2004], ["O", 0.0424, 0.2143, 0.6637], ["N", 0.236, 0.4453, 0.2527], ["Y", 0.1787, 0.145, 0.9068], ["O", 0.6398, 0.71, 0.567], ["O", 0.0934, 0.3334, 0.8582]]}, "run_times": ["r²SCAN and HSE06 on the channel's crystal in our DFT code (8 atoms): 296 s on 16 vCPUs (Intel Xeon).", "melt, quench and vibrations of the glass with PET-MAD, 6 runs (123 atoms): 1,977 to 2,168 s each on 4 vCPUs (AMD EPYC).", "r²SCAN relaxation of the glass in our DFT code, 6 runs (123 atoms): 264 to 747 s each on 16 vCPUs (AMD EPYC, Intel Xeon).", "levels of the glass in our DFT code, once with HSE06 and twice with dielectric-dependent PBE0, 6 runs (123 atoms): 520 to 1,004 s each on 16 vCPUs (AMD EPYC, Intel Xeon).", "melt and quench of the insulator on the channel with PET-MAD, 10 runs (303 atoms): 586 to 1,377 s each on 16 vCPUs (AMD EPYC, Intel Xeon).", "r²SCAN relaxation of the stack in our DFT code, 10 runs (303 atoms): 472 to 1,339 s each on 16 vCPUs (AMD EPYC, Intel Xeon)."]}